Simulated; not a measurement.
{"material": "amorphous Ta₂O₅ on InP", "family": "amorphous insulators on silicon, germanium and other cubic channels", "design": {"channel": "InP", "host": "Ta", "guest": "Ta", "share": 0.1, "nitrogen": 0}, "what": "one periodic stack of amorphous Ta₂O₅ and InP(001), with two interfaces", "formula": "In48Ta38O107P40", "method": "A stack is periodic, with two abrupt interfaces on InP(001), and has no native oxide, interlayer, hydrogen or fixed charge. Both of the channel's faces end in In. The insulator has just enough extra anions to take the electrons of the faces' cut bonds. The insulator was melted and quenched between the faces by the learned potential PET-MAD, with every mass set to 25 u, under restraints that keep the channel whole, its back bonds free of anions, the anions apart and the film unpolarised. Then r²SCAN relaxed it for up to about eight steps at one k-point, with the channel's inner planes held, and lined up the two sides by the potentials at their atoms. The insulator's edges are medians over 6 cells of the glass alone, which PET-MAD quenched and r²SCAN relaxed. They are from PBE0 with 1/ε∞ of exact exchange, in one snapshot of PET-MAD's zero-point and 300 K vibrations. The channel's edges are HSE06's at r²SCAN's lattice, with the valence edge raised as spin–orbit coupling raises r²SCAN's. The code is our DFT code, but for the channel's lattice and spin–orbit shift and the glass's ε∞, which are VASP's.", "check_against_measurements": {"summary": "This method failed its check, against internal photoemission from one group on 12 channels and photoemission from seven groups on silicon. Between channels, a change in the insulator's conduction edge over the channel's valence edge was 0.68 eV off (root mean square), where 0.5 was allowed and predicting no change gives 0.70. A change of insulator was 0.69 eV off for electrons, against 0.64, and 0.87 for holes, against 0.92. Without silica, both were about twice as far off as predicting no change. Against internal photoemission, the conduction edges of insulators other than silica lay 0.5 eV too low on silicon, on average, and 0.5 eV too high on germanium. Barriers for holes were 0.7 eV too high on average, and Al₂O₃'s and HfO₂'s on silicon 0.9 to 2.3 eV too high. Nine of the alloy channels weren't compared, SiGe among them. The channel's gap, which the barrier for electrons subtracts, is unchecked, as are the density, the permittivity and the bonds.", "properties": {}}, "caveats": ["The potential feels no long-range field, and it sets where the ions near the interface end up, and so the interface's dipole. Melting eight pairs again in r²SCAN moved their mean barriers by up to 0.7 eV, and the standard errors leave that out.", "A stack has a gap if r²SCAN gives it over 0.3 eV at its one k-point. The others are averaged in, and the mean is unsound if they are the majority.", "By our own rule, a cell is partly crystallised if its cations' strongest Bragg peak is over half a perfect crystal's. Glassy ones have 0.15 to 0.4 of it, and some lie between.", "The hybrid's gaps of these glasses can miss those of real films by about 2 eV either way. Silica's is 9.9 eV against a measured 8.9 (Afanas'ev and Stesmans, 2000)."], "this_stack": {"electron_barrier_ev": 1.789, "hole_barrier_ev": 2.561, "r2scan_gap_at_one_k_point_ev": 1.763}, "mean_of_all_stacks": {"electron_barrier_ev": 1.889, "hole_barrier_ev": 2.46, "percent_with_a_gap": 100.0}, "partly_crystallised": false, "strongest_bragg_peak_of_the_cations": 0.243, "mean_atom_of_the_channel_faces": {"bonds_to_insulator_anions": 2.625, "bonds_to_insulator_cations": 0.188, "bonds_along_the_face": 0.0, "share_with_under_four_bonds": 0.0}, "largest_force_left_ev_angstrom": 0.051, "quench_ps": 13.8, "structure_from_learned_potential": {"lattice_angstrom": [[11.81, 0.0, 0.0], [0.0, 11.81, 0.0], [0.0, 0.0, 32.654]], "sites_fractional": [["In", 0.9958, 0.0065, 0.4584], ["In", 0.2579, 0.2276, 0.4449], ["In", 0.0205, 0.5222, 0.45], ["In", 0.2803, 0.7662, 0.4492], ["In", 0.5219, 0.9888, 0.4566], ["In", 0.7143, 0.1986, 0.4613], ["In", 0.4757, 0.4734, 0.452], ["In", 0.7452, 0.7238, 0.4534], ["P", 0.1268, 0.3698, 0.4092], ["P", 0.3901, 0.1062, 0.4049], ["P", 0.1262, 0.8815, 0.4122], ["P", 0.3691, 0.6143, 0.4048], ["P", 0.6243, 0.3636, 0.4111], ["P", 0.8659, 0.1213, 0.4105], ["P", 0.6277, 0.8575, 0.4059], ["P", 0.8812, 0.6204, 0.4039], ["In", 0.9925, 0.2481, 0.364], ["In", 0.2486, 0.9974, 0.3617], ["In", 0.0038, 0.7544, 0.3628], ["In", 0.2429, 0.4947, 0.3603], ["In", 0.5016, 0.2495, 0.362], ["In", 0.747, 0.9937, 0.3629], ["In", 0.4959, 0.7445, 0.3613], ["In", 0.7453, 0.4925, 0.3634], ["P", 0.125, 0.125, 0.3165], ["P", 0.375, 0.375, 0.3165], ["P", 0.125, 0.625, 0.3165], ["P", 0.375, 0.875, 0.3165], ["P", 0.625, 0.125, 0.3165], ["P", 0.875, 0.375, 0.3165], ["P", 0.625, 0.625, 0.3165], ["P", 0.875, 0.875, 0.3165], ["In", 0.0, 0.0, 0.2712], ["In", 0.25, 0.25, 0.2712], ["In", 0.0, 0.5, 0.2712], ["In", 0.25, 0.75, 0.2712], ["In", 0.5, 0.0, 0.2712], ["In", 0.75, 0.25, 0.2712], ["In", 0.5, 0.5, 0.2712], ["In", 0.75, 0.75, 0.2712], ["P", 0.125, 0.375, 0.226], ["P", 0.375, 0.125, 0.226], ["P", 0.125, 0.875, 0.226], ["P", 0.375, 0.625, 0.226], ["P", 0.625, 0.375, 0.226], ["P", 0.875, 0.125, 0.226], ["P", 0.625, 0.875, 0.226], ["P", 0.875, 0.625, 0.226], ["In", 0.0, 0.25, 0.1808], ["In", 0.25, 0.0, 0.1808], ["In", 0.0, 0.75, 0.1808], ["In", 0.25, 0.5, 0.1808], ["In", 0.5, 0.25, 0.1808], ["In", 0.75, 0.0, 0.1808], ["In", 0.5, 0.75, 0.1808], ["In", 0.75, 0.5, 0.1808], ["P", 0.125, 0.125, 0.1356], ["P", 0.375, 0.375, 0.1356], ["P", 0.125, 0.625, 0.1356], ["P", 0.375, 0.875, 0.1356], ["P", 0.625, 0.125, 0.1356], ["P", 0.875, 0.375, 0.1356], ["P", 0.625, 0.625, 0.1356], ["P", 0.875, 0.875, 0.1356], ["In", 0.9931, 0.0052, 0.0902], ["In", 0.2457, 0.2544, 0.0899], ["In", 0.0057, 0.501, 0.0883], ["In", 0.2454, 0.7527, 0.0887], ["In", 0.5008, 0.9944, 0.0921], ["In", 0.7565, 0.245, 0.091], ["In", 0.4904, 0.5112, 0.0925], ["In", 0.751, 0.7476, 0.0907], ["P", 0.1442, 0.3893, 0.0392], ["P", 0.3697, 0.1176, 0.0479], ["P", 0.1133, 0.8775, 0.0432], ["P", 0.3725, 0.6294, 0.0439], ["P", 0.6247, 0.3839, 0.0548], ["P", 0.8861, 0.1365, 0.0439], ["P", 0.6226, 0.8708, 0.0467], ["P", 0.8751, 0.6242, 0.0436], ["In", 0.0117, 0.2984, 0.9882], ["In", 0.2202, 0.0278, 0.0027], ["In", 0.9687, 0.7738, 0.9974], ["In", 0.3024, 0.4778, 0.9887], ["In", 0.5139, 0.2435, 0.0153], ["In", 0.7366, 0.0172, 0.0085], ["In", 0.5173, 0.7326, 0.9978], ["In", 0.7509, 0.4868, 0.0038], ["Ta", 0.075, 0.5704, 0.9125], ["O", 0.8454, 0.7708, 0.5496], ["O", 0.0392, 0.4188, 0.9378], ["O", 0.3783, 0.588, 0.8592], ["O", 0.8597, 0.8476, 0.4722], ["O", 0.4676, 0.8372, 0.9489], ["O", 0.512, 0.4001, 0.5355], ["O", 0.4759, 0.4503, 0.6252], ["O", 0.4372, 0.1813, 0.8577], ["O", 0.0321, 0.1062, 0.7786], ["O", 0.4359, 0.2609, 0.7671], ["Ta", 0.396, 0.7726, 0.7099], ["Ta", 0.9057, 0.7422, 0.7463], ["O", 0.2132, 0.9919, 0.9417], ["O", 0.6754, 0.3804, 0.6128], ["O", 0.964, 0.4781, 0.51], ["O", 0.9795, 0.3154, 0.8256], ["O", 0.4253, 0.7503, 0.8074], ["Ta", 0.5588, 0.4891, 0.5788], ["O", 0.0122, 0.2194, 0.6686], ["Ta", 0.0901, 0.0754, 0.9206], ["O", 0.3217, 0.0563, 0.7979], ["O", 0.4454, 0.0919, 0.9363], ["O", 0.649, 0.9685, 0.8796], ["O", 0.1451, 0.4562, 0.864], ["O", 0.7512, 0.5623, 0.4828], ["O", 0.9712, 0.9775, 0.914], ["Ta", 0.4444, 0.4258, 0.765], ["O", 0.6867, 0.0218, 0.4869], ["O", 0.3179, 0.4974, 0.7509], ["Ta", 0.4428, 0.2459, 0.5208], ["O", 0.507, 0.6326, 0.5653], ["O", 0.7482, 0.8517, 0.6748], ["O", 0.3918, 0.0328, 0.6195], ["O", 0.6008, 0.2409, 0.9091], ["O", 0.3138, 0.7125, 0.526], ["O", 0.4223, 0.8496, 0.4787], ["O", 0.5396, 0.5205, 0.7984], ["O", 0.5098, 0.6209, 0.4839], ["O", 0.1781, 0.6619, 0.7874], ["O", 0.8725, 0.3943, 0.6606], ["Ta", 0.8025, 0.9501, 0.9185], ["O", 0.7569, 0.9633, 0.5753], ["O", 0.167, 0.5124, 0.5526], ["O", 0.1586, 0.4643, 0.6903], ["Ta", 0.1706, 0.6586, 0.5335], ["Ta", 0.812, 0.4886, 0.6223], ["O", 0.6576, 0.957, 0.9519], ["Ta", 0.7895, 0.926, 0.5178], ["O", 0.9289, 0.297, 0.7393], ["O", 0.7772, 0.673, 0.7236], ["O", 0.8443, 0.0983, 0.7295], ["O", 0.7064, 0.2869, 0.6909], ["Ta", 0.9744, 0.3596, 0.8811], ["O", 0.6746, 0.5356, 0.6609], ["Ta", 0.5627, 0.5304, 0.9323], ["O", 0.5243, 0.4299, 0.7158], ["O", 0.6432, 0.7467, 0.8259], ["Ta", 0.7782, 0.9653, 0.6327], ["O", 0.1122, 0.6979, 0.8727], ["O", 0.4803, 0.8634, 0.564], ["Ta", 0.0562, 0.2962, 0.7737], ["O", 0.2378, 0.5255, 0.9295], ["Ta", 0.7364, 0.2555, 0.9397], ["O", 0.4677, 0.4177, 0.9021], ["Ta", 0.4393, 0.2493, 0.9154], ["O", 0.6134, 0.9883, 0.6345], ["O", 0.8179, 0.8557, 0.8716], ["Ta", 0.1825, 0.1555, 0.5335], ["O", 0.8049, 0.1119, 0.9278], ["O", 0.5923, 0.6201, 0.8866], ["O", 0.0772, 0.2793, 0.5434], ["O", 0.2704, 0.239, 0.6493], ["O", 0.8015, 0.0348, 0.8136], ["Ta", 0.4948, 0.894, 0.6187], ["O", 0.9628, 0.8844, 0.7311], ["Ta", 0.1605, 0.5672, 0.735], ["Ta", 0.3956, 0.1857, 0.6144], ["O", 0.1612, 0.263, 0.7285], ["O", 0.3876, 0.8879, 0.7474], ["O", 0.7579, 0.3228, 0.5025], ["Ta", 0.3496, 0.2221, 0.8138], ["O", 0.3312, 0.1346, 0.5033], ["O", 0.5405, 0.7047, 0.7097], ["Ta", 0.9265, 0.7348, 0.5939], ["O", 0.1248, 0.6525, 0.4787], ["O", 0.6467, 0.6209, 0.9744], ["O", 0.0979, 0.449, 0.7701], ["O", 0.8476, 0.8801, 0.9696], ["Ta", 0.4996, 0.744, 0.519], ["O", 0.6575, 0.1763, 0.9867], ["Ta", 0.1447, 0.3083, 0.6724], ["O", 0.0898, 0.1416, 0.9764], ["Ta", 0.0375, 0.4136, 0.5698], ["O", 0.9125, 0.0219, 0.5144], ["O", 0.84, 0.3341, 0.9803], ["O", 0.0294, 0.92, 0.8111], ["O", 0.3042, 0.2426, 0.5669], ["O", 0.0238, 0.6486, 0.723], ["O", 0.3658, 0.3492, 0.4791], ["O", 0.6468, 0.7989, 0.5077], ["Ta", 0.9, 0.0023, 0.7697], ["O", 0.0801, 0.7432, 0.5694], ["Ta", 0.4122, 0.9111, 0.8094], ["O", 0.4992, 0.2413, 0.6549], ["O", 0.7197, 0.5342, 0.5658], ["O", 0.8015, 0.8553, 0.7778], ["O", 0.1259, 0.1296, 0.4776], ["Ta", 0.1545, 0.0325, 0.812], ["O", 0.3846, 0.8394, 0.6591], ["O", 0.0415, 0.2224, 0.9021], ["O", 0.2694, 0.6803, 0.7117], ["O", 0.9161, 0.8703, 0.6234], ["O", 0.5092, 0.196, 0.5717], ["O", 0.8236, 0.1074, 0.6503], ["O", 0.4292, 0.9236, 0.868], ["Ta", 0.1043, 0.7605, 0.821], ["O", 0.1873, 0.2155, 0.8098], ["O", 0.1528, 0.0375, 0.5631], ["O", 0.4363, 0.5759, 0.961], ["O", 0.9606, 0.7094, 0.7995], ["Ta", 0.6821, 0.7018, 0.6748], ["O", 0.6607, 0.4126, 0.9508], ["O", 0.2294, 0.8773, 0.8156], ["O", 0.5435, 0.182, 0.4838], ["O", 0.1605, 0.0564, 0.8663], ["Ta", 0.5155, 0.9574, 0.9177], ["Ta", 0.86, 0.2295, 0.6904], ["O", 0.5646, 0.9494, 0.8031], ["O", 0.3544, 0.3853, 0.8225], ["Ta", 0.5883, 0.3708, 0.6649], ["Ta", 0.7105, 0.8951, 0.8273], ["O", 0.9561, 0.5636, 0.5956], ["O", 0.8752, 0.385, 0.575], ["O", 0.947, 0.5254, 0.8817], ["O", 0.583, 0.7618, 0.6326], ["Ta", 0.2978, 0.4549, 0.8775], ["O", 0.2913, 0.2985, 0.8969], ["O", 0.406, 0.3145, 0.9703], ["O", 0.8275, 0.3225, 0.8955], ["Ta", 0.8038, 0.4607, 0.5205], ["Ta", 0.5178, 0.6431, 0.8342], ["O", 0.0959, 0.3782, 0.6195], ["O", 0.8144, 0.6629, 0.6339], ["O", 0.0327, 0.6667, 0.9539]]}, "structure_after_r2scan": {"lattice_angstrom": [[11.81, 0.0, 0.0], [0.0, 11.81, 0.0], [0.0, 0.0, 32.654]], "sites_fractional": [["In", 0.0008, 0.0137, 0.4563], ["In", 0.2622, 0.2349, 0.4435], ["In", 0.0209, 0.5261, 0.4487], ["In", 0.2896, 0.7744, 0.4499], ["In", 0.5268, 0.0004, 0.4553], ["In", 0.7175, 0.2077, 0.4591], ["In", 0.4802, 0.4823, 0.4523], ["In", 0.7483, 0.7302, 0.4525], ["P", 0.1269, 0.3736, 0.4087], ["P", 0.3927, 0.1108, 0.404], ["P", 0.1311, 0.8832, 0.4127], ["P", 0.3704, 0.6191, 0.4051], ["P", 0.626, 0.3688, 0.4107], ["P", 0.8684, 0.1258, 0.4092], ["P", 0.6289, 0.8632, 0.4057], ["P", 0.8816, 0.6242, 0.4031], ["In", 0.9948, 0.2498, 0.3632], ["In", 0.2509, 0.9995, 0.3616], ["In", 0.0069, 0.7567, 0.3628], ["In", 0.2451, 0.4977, 0.3604], ["In", 0.5046, 0.2535, 0.3615], ["In", 0.7496, 0.996, 0.3625], ["In", 0.4985, 0.7473, 0.3613], ["In", 0.7474, 0.4948, 0.363], ["P", 0.125, 0.125, 0.3165], ["P", 0.375, 0.375, 0.3165], ["P", 0.125, 0.625, 0.3165], ["P", 0.375, 0.875, 0.3165], ["P", 0.625, 0.125, 0.3165], ["P", 0.875, 0.375, 0.3165], ["P", 0.625, 0.625, 0.3165], ["P", 0.875, 0.875, 0.3165], ["In", 0.0, 0.0, 0.2712], ["In", 0.25, 0.25, 0.2712], ["In", 0.0, 0.5, 0.2712], ["In", 0.25, 0.75, 0.2712], ["In", 0.5, 0.0, 0.2712], ["In", 0.75, 0.25, 0.2712], ["In", 0.5, 0.5, 0.2712], ["In", 0.75, 0.75, 0.2712], ["P", 0.125, 0.375, 0.226], ["P", 0.375, 0.125, 0.226], ["P", 0.125, 0.875, 0.226], ["P", 0.375, 0.625, 0.226], ["P", 0.625, 0.375, 0.226], ["P", 0.875, 0.125, 0.226], ["P", 0.625, 0.875, 0.226], ["P", 0.875, 0.625, 0.226], ["In", 0.0, 0.25, 0.1808], ["In", 0.25, 0.0, 0.1808], ["In", 0.0, 0.75, 0.1808], ["In", 0.25, 0.5, 0.1808], ["In", 0.5, 0.25, 0.1808], ["In", 0.75, 0.0, 0.1808], ["In", 0.5, 0.75, 0.1808], ["In", 0.75, 0.5, 0.1808], ["P", 0.125, 0.125, 0.1356], ["P", 0.375, 0.375, 0.1356], ["P", 0.125, 0.625, 0.1356], ["P", 0.375, 0.875, 0.1356], ["P", 0.625, 0.125, 0.1356], ["P", 0.875, 0.375, 0.1356], ["P", 0.625, 0.625, 0.1356], ["P", 0.875, 0.875, 0.1356], ["In", 0.9941, 0.0045, 0.0894], ["In", 0.2455, 0.2541, 0.0893], ["In", 0.0074, 0.4994, 0.088], ["In", 0.2453, 0.7521, 0.0886], ["In", 0.5007, 0.9949, 0.0921], ["In", 0.7568, 0.2444, 0.0904], ["In", 0.4913, 0.5103, 0.0926], ["In", 0.7517, 0.7476, 0.0906], ["P", 0.1475, 0.3922, 0.0382], ["P", 0.3706, 0.1173, 0.0469], ["P", 0.1142, 0.8754, 0.0416], ["P", 0.3743, 0.6294, 0.0433], ["P", 0.6235, 0.3837, 0.0535], ["P", 0.8887, 0.1378, 0.0425], ["P", 0.6213, 0.8698, 0.0467], ["P", 0.8788, 0.626, 0.0432], ["In", 0.0202, 0.3009, 0.9855], ["In", 0.223, 0.0257, 0.0019], ["In", 0.9724, 0.77, 0.9946], ["In", 0.309, 0.4822, 0.9876], ["In", 0.5077, 0.2477, 0.0128], ["In", 0.7365, 0.0172, 0.0099], ["In", 0.5177, 0.7335, 0.9971], ["In", 0.7527, 0.4897, 0.0046], ["Ta", 0.0843, 0.5728, 0.9079], ["O", 0.8508, 0.7816, 0.5482], ["O", 0.0467, 0.4185, 0.9331], ["O", 0.3967, 0.6072, 0.8608], ["O", 0.8625, 0.8552, 0.4707], ["O", 0.47, 0.8429, 0.9488], ["O", 0.5166, 0.4118, 0.5326], ["O", 0.4797, 0.455, 0.6233], ["O", 0.4609, 0.1808, 0.8563], ["O", 0.0408, 0.118, 0.7765], ["O", 0.4353, 0.2727, 0.7704], ["Ta", 0.405, 0.7863, 0.7106], ["Ta", 0.9144, 0.7538, 0.7448], ["O", 0.214, 0.9903, 0.9404], ["O", 0.6806, 0.3899, 0.6115], ["O", 0.967, 0.4823, 0.5087], ["O", 0.9908, 0.3218, 0.8267], ["O", 0.4406, 0.7618, 0.8064], ["Ta", 0.5625, 0.4977, 0.5772], ["O", 0.0173, 0.2321, 0.6674], ["Ta", 0.0908, 0.0749, 0.9205], ["O", 0.332, 0.0713, 0.802], ["O", 0.4447, 0.098, 0.9359], ["O", 0.6534, 0.9684, 0.8804], ["O", 0.1692, 0.4931, 0.8583], ["O", 0.7552, 0.5689, 0.482], ["O", 0.9735, 0.9751, 0.9168], ["Ta", 0.4521, 0.4343, 0.764], ["O", 0.6916, 0.0316, 0.485], ["O", 0.3247, 0.5041, 0.7492], ["Ta", 0.4446, 0.2554, 0.5196], ["O", 0.508, 0.6402, 0.5637], ["O", 0.7531, 0.8632, 0.6723], ["O", 0.3954, 0.0428, 0.6172], ["O", 0.6049, 0.2435, 0.9103], ["O", 0.3152, 0.7193, 0.5189], ["O", 0.4304, 0.8616, 0.4778], ["O", 0.5511, 0.5351, 0.7947], ["O", 0.5192, 0.6327, 0.482], ["O", 0.1873, 0.6732, 0.7867], ["O", 0.8776, 0.4066, 0.6596], ["Ta", 0.8038, 0.9525, 0.9195], ["O", 0.7632, 0.9752, 0.5735], ["O", 0.1704, 0.5194, 0.5505], ["O", 0.1656, 0.477, 0.6892], ["Ta", 0.1723, 0.6653, 0.5308], ["Ta", 0.8166, 0.4991, 0.621], ["O", 0.6586, 0.9671, 0.9526], ["Ta", 0.7945, 0.9366, 0.5159], ["O", 0.934, 0.3071, 0.7392], ["O", 0.7869, 0.6848, 0.721], ["O", 0.8532, 0.1079, 0.7282], ["O", 0.7135, 0.2962, 0.6892], ["Ta", 0.9639, 0.3584, 0.882], ["O", 0.6783, 0.5463, 0.659], ["Ta", 0.573, 0.5367, 0.9312], ["O", 0.5308, 0.4341, 0.714], ["O", 0.6589, 0.7564, 0.8237], ["Ta", 0.7848, 0.9767, 0.6307], ["O", 0.1133, 0.7122, 0.8719], ["O", 0.4806, 0.8698, 0.5633], ["Ta", 0.0632, 0.3075, 0.7731], ["O", 0.244, 0.5233, 0.9285], ["Ta", 0.7397, 0.2563, 0.9423], ["O", 0.4743, 0.4216, 0.9019], ["Ta", 0.4465, 0.2533, 0.912], ["O", 0.6188, 0.9979, 0.6322], ["O", 0.8273, 0.8668, 0.8702], ["Ta", 0.1844, 0.1612, 0.5319], ["O", 0.81, 0.115, 0.929], ["O", 0.6113, 0.6169, 0.8837], ["O", 0.0803, 0.2865, 0.5424], ["O", 0.2757, 0.2509, 0.6486], ["O", 0.8103, 0.0459, 0.8122], ["Ta", 0.4991, 0.9042, 0.6176], ["O", 0.9692, 0.8955, 0.7284], ["Ta", 0.1707, 0.5792, 0.7346], ["Ta", 0.3995, 0.1958, 0.6132], ["O", 0.1638, 0.2751, 0.7272], ["O", 0.395, 0.9027, 0.7478], ["O", 0.7633, 0.3289, 0.5011], ["Ta", 0.3549, 0.2412, 0.8202], ["O", 0.3337, 0.1439, 0.5016], ["O", 0.55, 0.7203, 0.7089], ["Ta", 0.933, 0.7454, 0.592], ["O", 0.1181, 0.6572, 0.4778], ["O", 0.6519, 0.6257, 0.9739], ["O", 0.1034, 0.4605, 0.7688], ["O", 0.8443, 0.873, 0.9686], ["Ta", 0.5053, 0.7542, 0.5176], ["O", 0.6592, 0.1821, 0.9877], ["Ta", 0.1504, 0.3217, 0.6712], ["O", 0.0987, 0.1436, 0.9761], ["Ta", 0.0418, 0.4219, 0.5682], ["O", 0.9184, 0.0306, 0.5124], ["O", 0.847, 0.3388, 0.9786], ["O", 0.0389, 0.9318, 0.8076], ["O", 0.3062, 0.2494, 0.5656], ["O", 0.0351, 0.6619, 0.7219], ["O", 0.3681, 0.3576, 0.4777], ["O", 0.6517, 0.8095, 0.5078], ["Ta", 0.9103, 0.0118, 0.7682], ["O", 0.0848, 0.752, 0.567], ["Ta", 0.4203, 0.9231, 0.8096], ["O", 0.5052, 0.2476, 0.6539], ["O", 0.7225, 0.5432, 0.5646], ["O", 0.8109, 0.8662, 0.7767], ["O", 0.1289, 0.1373, 0.4759], ["Ta", 0.1635, 0.047, 0.8109], ["O", 0.3936, 0.8526, 0.6599], ["O", 0.0275, 0.221, 0.9053], ["O", 0.2807, 0.6906, 0.7114], ["O", 0.922, 0.881, 0.6214], ["O", 0.513, 0.2107, 0.5709], ["O", 0.83, 0.1182, 0.6491], ["O", 0.4344, 0.9288, 0.8681], ["Ta", 0.1121, 0.7727, 0.82], ["O", 0.1949, 0.2265, 0.8076], ["O", 0.1547, 0.0413, 0.5602], ["O", 0.443, 0.5825, 0.9579], ["O", 0.9699, 0.7205, 0.7979], ["Ta", 0.6884, 0.7122, 0.673], ["O", 0.6622, 0.4148, 0.9518], ["O", 0.2373, 0.8906, 0.815], ["O", 0.5457, 0.191, 0.4831], ["O", 0.1558, 0.0699, 0.8652], ["Ta", 0.5174, 0.9633, 0.9181], ["Ta", 0.8667, 0.2395, 0.6898], ["O", 0.5737, 0.9596, 0.8036], ["O", 0.374, 0.4082, 0.8216], ["Ta", 0.5929, 0.3777, 0.6632], ["Ta", 0.7212, 0.9087, 0.8266], ["O", 0.9599, 0.5733, 0.5934], ["O", 0.8789, 0.3944, 0.5742], ["O", 0.9547, 0.5243, 0.8784], ["O", 0.5887, 0.7719, 0.631], ["Ta", 0.3161, 0.4755, 0.875], ["O", 0.3049, 0.3001, 0.8818], ["O", 0.3994, 0.3161, 0.9667], ["O", 0.8164, 0.326, 0.8933], ["Ta", 0.807, 0.4665, 0.5196], ["Ta", 0.5369, 0.654, 0.832], ["O", 0.0999, 0.3899, 0.6183], ["O", 0.8195, 0.6734, 0.632], ["O", 0.0393, 0.6638, 0.9508]]}, "definitions": "The barrier for holes is the channel's valence edge less the insulator's, and that for electrons is the insulator's conduction edge less the channel's. By our own rule, the glass's valence edge passes over one filled level for every 20 anions, which in oxides usually puts it 0.2 to 0.7 eV under the highest, and with nitrogen can put it further. Its conduction edge passes over up to as many empty levels that are spread over fewer than ten atoms.", "run_times": ["r²SCAN and HSE06 on the channel's crystal in our DFT code (8 atoms): 28 s on 16 vCPUs (AMD EPYC).", "melt, quench and vibrations of the glass with PET-MAD, 6 runs (98 atoms): 900 to 1,981 s each on 4 vCPUs (AMD EPYC, Intel Xeon).", "r²SCAN relaxation of the glass in our DFT code, 6 runs (98 atoms): 135 to 507 s each on 16 vCPUs (AMD EPYC, Intel Xeon).", "levels of the glass in our DFT code, once with HSE06 and twice with dielectric-dependent PBE0, 6 runs (98 atoms): 205 to 414 s each on 16 vCPUs (AMD EPYC).", "melt and quench of the insulator on the channel with PET-MAD, 10 runs (233 atoms): 892 to 2,651 s each on 16 vCPUs (AMD EPYC, Intel Xeon).", "r²SCAN relaxation of the stack in our DFT code, 10 runs (233 atoms): 179 to 417 s each on 16 vCPUs (AMD EPYC, Intel Xeon)."]}